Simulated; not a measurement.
{"formula": "SmNiGe2", "space_group": "Cmcm", "property": "plasma frequency and Fermi velocity", "method": {"name": "r²SCAN", "program": "Our DFT code and BoltzTraP2 26.3.1", "known_error": "In our tests on 28 metals, its plasma frequencies missed the measured ones by 13% in the median and were mostly too high, most of all in the magnets Fe and FeSn, at 1.7 and 2.6 times the measured."}, "notes": ["BoltzTraP2 interpolated the bands from 246 irreducible k-points. The sums over the Fermi surface are at 300 K, without spin–orbit coupling. The plasma frequency is Drude's, unscreened. All electrons are taken to have one mean free path λ, which isn't calculated. Correlations that make electrons heavier are left out.", "The remaining notes are on the crystal's structure and ground state.", "Sm is calculated as trivalent, with its 4f electrons held in the core, so their moment and levels are left out. Its PAW file is pslibrary's, regenerated with an added f projector that was set by agreement with VASP."], "caution": "The crystal's structure or ground state is in some doubt; see the notes after the results.", "structure": {"cell": {"a": 4.175, "b": 16.635, "c": 4.168}, "sites": [["Sm", "4c", 0, 0.1084, 0.25], ["Ni", "4c", 0, 0.319, 0.25], ["Ge", "4c", 0, 0.4576, 0.25], ["Ge", "4c", 0, 0.7494, 0.25]], "relaxed_in": "r²SCAN", "starting_structure": "a calculated one from the Materials Project"}, "values": {"plasma_frequency_eV": 4.4, "rms_fermi_velocity_1e5_m_per_s": 5.7, "resistivity_times_mean_free_path_1e-16_ohm_m2": 15.8, "lowest_plasma_frequency_eV": 3.38, "highest_plasma_frequency_eV": 4.85, "resistivity_times_mean_free_path_along_best_axis_1e-16_ohm_m2": 13.1, "resistivity_times_mean_free_path_along_worst_axis_1e-16_ohm_m2": 23.8}, "ground_state": {"method": "r²SCAN", "program": "our DFT code", "energy_above_hull_meV_per_atom": 0, "magnetic_order_without_4f_moments": "none"}, "notes_on_the_results": {"notes": ["The plasma frequency is 4.85 eV along a, 4.80 along c and 3.38 along b, with a root mean square of 4.40. On their own k-mesh, these sums have 0.41 states per eV and atom at the Fermi level.", "The resistivity times λ is 13.1 × 10⁻¹⁶ Ω m² along a, 13.8 along c and 23.8 along b, with a harmonic mean of 15.8.", "The remaining notes are on the crystal's structure and ground state.", "Learned potentials relaxed some other structures of this formula and put them higher, and DFT didn't calculate them, so one may still be lower."]}, "run_times": {"this_property": ["Our DFT code, r²SCAN single point with band energies (8 atoms, 320 k-points, bands at 102 k-points): 23 s on 4 vCPUs (AMD EPYC).", "Our DFT code, r²SCAN single point with band energies, 2 runs (8 atoms, 320 k-points): 12 s (bands at 246 k-points) and 12 s (bands at 320 k-points) on 16 vCPUs (AMD EPYC).", "BoltzTraP2, band interpolation and Boltzmann transport, 2 runs (8 atoms, 5 bands): 5 s (102 irreducible k-points) and 5 s (246 irreducible k-points) on 4 vCPUs (Intel Xeon).", "Together these used 8.6 vCPU-minutes."]}}